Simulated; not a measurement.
{"formula": "SrZr(BO3)2", "space_group": "R-3", "property": "Seebeck coefficient against doping and temperature", "of": {"carriers": "holes"}, "method": {"name": "Boltzmann equation at a constant relaxation time, on HSE06's bands with spin–orbit coupling, as our own script fitted them to its levels and r²SCAN's", "program": "The DFT code and BoltzTraP2 26.3.1", "known_error": "In our only tests with gaps over 1 eV in r²SCAN, on three oxides and TiCoSb, whose gaps reach 2.2 eV, it fell short of all 14 measured coefficients, typically by a third."}, "notes": ["BoltzTraP2 interpolated the bands from 140 k-points that symmetry leaves distinct, and misses further points near the edges by about 1 meV.", "Each mass is that of one parabolic band with as many holes and the same conductivity or Seebeck coefficient.", "The values without an axis are for grains of all orientations side by side.", "While one sign of carrier conducts, the coefficient depends on how the relaxation time changes with energy, and not on its length. The second set of values has scattering in proportion to the density of states, which in doped crystals missed measurements by more, nearly always falling short, and sometimes had the wrong sign.", "Doping only moves the Fermi level in the static crystal's bands, which is crude at 10²¹ per cm³. Phonon drag and polarons are left out, and whether the crystal can be so doped or so heated isn't calculated.", "The remaining notes are on the crystal's structure and ground state.", "The gap in r²SCAN is typically 20 to 30% too narrow, by our tests."], "caution": "Some of these results are doubtful; see the notes after them.", "values": {"net_doping_per_cm3": [1e+18, 1e+19, 1e+20, 1e+21], "seebeck_coefficient_microvolt_per_K": {"300 K": [698, 500, 306, 136], "600 K": [788, 590, 392, 199], "900 K": [829, 630, 432, 235]}, "seebeck_coefficient_with_scattering_by_density_of_states_microvolt_per_K": {"300 K": [622, 424, 230, 61], "600 K": [720, 522, 324, 133], "900 K": [776, 577, 379, 184]}, "seebeck_coefficient_by_axis_microvolt_per_K": {"a": {"300 K": [700, 502, 308, 138], "600 K": [790, 592, 394, 201], "900 K": [830, 632, 434, 237]}, "c": {"300 K": [689, 491, 296, 125], "600 K": [778, 580, 382, 189], "900 K": [820, 621, 423, 226]}}, "conductivity_over_relaxation_time_1e18_per_ohm_m_s": {"300 K": [0.012, 0.12, 1.2, 10], "600 K": [0.0072, 0.072, 0.71, 6.4], "900 K": [0.0047, 0.047, 0.47, 4.3]}, "conductivity_over_relaxation_time_by_axis_1e18_per_ohm_m_s": {"a": {"300 K": [0.015, 0.15, 1.4, 12], "600 K": [0.009, 0.09, 0.89, 8.0], "900 K": [0.006, 0.06, 0.59, 5.5]}, "c": {"300 K": [0.0066, 0.066, 0.64, 5.2], "600 K": [0.0037, 0.037, 0.36, 3.1], "900 K": [0.0023, 0.023, 0.23, 2.1]}}, "fermi_level_below_the_valence_band_top_eV": {"300 K": [-0.15, -0.09, -0.02, 0.05], "600 K": [-0.36, -0.25, -0.13, 0.0], "900 K": [-0.61, -0.43, -0.25, -0.07]}, "conductivity_mass_in_electron_masses": {"300 K": [2.3, 2.3, 2.4, 2.8], "600 K": [3.9, 3.9, 3.9, 4.4], "900 K": [6.0, 6.0, 6.0, 6.5]}, "seebeck_mass_in_electron_masses": {"300 K": [4.9, 4.9, 4.9, 5.3], "600 K": [4.9, 4.9, 4.9, 4.8], "900 K": [4.5, 4.5, 4.5, 4.3]}, "highest_power_factor_over_relaxation_time_1e10_W_per_m_K2_s": {"300 K": 19, "600 K": 25, "900 K": 24}, "doping_at_that_power_factor_per_cm3": {"300 K": 8e+20, "600 K": 1e+21, "900 K": 1e+21}, "seebeck_coefficient_at_that_power_factor_microvolt_per_K": {"300 K": 150, "600 K": 199, "900 K": 235}, "gap_of_these_bands_eV": 6.49}, "structure": {"cell": {"a": 5.049, "c": 16.655}, "sites": [["Sr", "3a", 0, 0, 0], ["Zr", "3b", 0, 0, 0.5], ["B", "6c", 0, 0, 0.2401], ["O", "18f", 0.0375, 0.4268, 0.908]], "relaxed_in": "r²SCAN", "starting_structure": "a calculated one, made by putting other elements into a structure from the Materials Project or the Crystallography Open Database and relaxing it with the learned potential PET-OMat"}, "ground_state": {"method": "r²SCAN", "program": "dft", "energy_above_hull_meV_per_atom": 0, "magnetic_order": "none"}, "notes_on_the_results": {"notes": ["The bands are r²SCAN's, corrected by a fit to HSE06's own levels at 55 k-points. Near the edges the fit misses a point that is left out of it by about 2 meV, on average.", "The bands have a gap of 6.49 eV, against a gap of 5.27 eV in r²SCAN with spin–orbit coupling.", "Within 0.3 eV of their top, the valence bands have maxima at the zone-boundary point k = (0, 0.5, 1) (3 valleys), at Γ (one valley, 0.07 eV lower) and at a point near k = (0.3, −0.19, 0.74) (6 valleys, 0.26 eV lower). Here k is in the reciprocal axes of the conventional cell. Valleys with a barrier of under 15 meV between them count as one.", "The highest power factor is sought among the dopings of 10¹⁷ to 10²¹ per cm³ that give the coefficient the carriers' own sign, and leave the Fermi level within 0.5 eV of the gap. At 600 and 900 K it is still rising at one of those limits."]}, "run_times": {"this_property": ["r²SCAN+SOC single point with band energies, 4 runs (10 atoms, 81 k-points): from 7 s (bands at 10 k-points) to 14 s (bands at 56 k-points) on 16 vCPUs (Intel Xeon), summing to 42 s.", "Gaussian-process model of a hybrid's correction to the bands, 3 runs: 1 s each on 4 vCPUs (AMD EPYC), summing to 3 s.", "HSE06+SOC single point with band energies, 2 runs (10 atoms, 50 k-points, light settings): 50 s (bands at 20 k-points) and 90 s (bands at 25 k-points) on 16 vCPUs (Intel Xeon).", "BoltzTraP2, band interpolation and Boltzmann transport (10 atoms, 12 bands, 140 irreducible k-points): 7 s on 4 vCPUs (AMD EPYC).", "BoltzTraP2, band interpolation and search for valleys (10 atoms, 12 bands, 140 irreducible k-points): 2 s on 4 vCPUs (AMD EPYC).", "Together these used 49 vCPU-minutes."]}}